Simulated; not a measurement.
{"formula": "Sc4Zr2Ge3C3", "space_group": "C2/c", "property": "orbital make-up of the electronic states", "method": {"name": "r²SCAN, with Löwdin's projections of the states", "program": "our DFT code", "known_error": "In our tests on 61 crystals, our DFT code and VASP agreed within 0.05 eV on a centre and 1 point on a share nine times in ten, but another choice of orbitals often changes a share by 10 to 60% of itself, and typically moves a centre by 0.1 eV, or by 0.3 for an early metal's d and 0.7 for a metal's p."}, "notes": ["Our DFT code projects the states on free atoms' orbitals, made orthogonal by Löwdin's method, and our own script averages over energy, so counts and shares are approximate.", "A shell's centre is the mean energy of the middle 80% of its filled states, over all its element's atoms, and its marks are the means around their 10% and 90% points. Its count includes its share of the bonds, so a formally empty shell has one too.", "Energies are from the Fermi level, and states are counted down to −17 eV. A shell may have gaps between its marks, so its centre is a mean and needn't be a level. Weight in a distant band can pull a mark far out, and the centre too.", "Densities of states are of both spins, and are converged to about 5%, except beside narrow peaks and in dips. Those at the Fermi level are averaged over about 0.1 eV, so beside a steep edge they take in its tail.", "The rest of the states lies in shells that aren't named, such as most elements' outer s, or in no orbital, as between the atoms. Most metals' empty p shells aren't projected on, so their neighbours' counts and shares take in part of that weight.", "The d shell of Sc is wide enough to take in part of the neighbours' states, so its weight in the filled states and at the Fermi level can be too high."], "values": {"filled_shells": {"Sc 3d": {"electrons_per_atom": 1.7, "centre_eV": null, "lower_mark_eV": null, "upper_mark_eV": -0.5}, "Zr 4d": {"electrons_per_atom": 2.8, "centre_eV": null, "lower_mark_eV": null, "upper_mark_eV": -0.7}, "Ge 4s": {"electrons_per_atom": 1.5, "centre_eV": -8.17, "lower_mark_eV": -10.3, "upper_mark_eV": -4.9}, "Ge 4p": {"electrons_per_atom": 3.0, "centre_eV": -2.26, "lower_mark_eV": null, "upper_mark_eV": -1.0}, "C 2p": {"electrons_per_atom": 3.4, "centre_eV": -2.46, "lower_mark_eV": -3.8, "upper_mark_eV": -1.5}}, "states_at_the_fermi_level_per_eV_per_atom": 0.36, "mean_states_per_eV_per_atom_in_ranges_from_the_fermi_level": {"−1.5 to 0 eV": 0.44, "−0.3 to 0 eV": 0.4, "0 to 0.3 eV": 0.3, "0 to 1.5 eV": 0.35}, "shares_at_the_fermi_level_percent": {"Sc 3d": 48, "Zr 4d": 30, "Ge 4p": 15, "C 2p": 3, "Ge 4s": 1, "the rest": 3}, "states_at_the_fermi_level_per_eV_per_atom_of_its_element": {"Sc 3d": 0.52, "Zr 4d": 0.63, "Ge 4s": 0.012, "Ge 4p": 0.21, "C 2p": 0.047}}, "structure": {"cell": {"a": 10.077, "b": 5.79, "c": 14.168, "beta": 103.76}, "sites": [["Sc", "8f", 0.1154, 0.0774, 0.0911], ["Sc", "8f", 0.2203, 0.083, 0.409], ["Zr", "8f", 0.0543, 0.4114, 0.9104], ["Ge", "4e", 0, 0.962, 0.25], ["Ge", "8f", 0.1386, 0.3844, 0.2495], ["C", "4c", 0.25, 0.25, 0], ["C", "8f", 0.0811, 0.2596, 0.5011]], "relaxed_in": "r²SCAN", "starting_structure": "a calculated one from the Open Quantum Materials Database"}, "ground_state": {"method": "r²SCAN", "program": "our DFT code", "energy_above_hull_meV_per_atom": 66, "magnetic_order": "none"}, "notes_on_the_results": {"notes": ["Part of Sc 3d lies far down, among the s bands, which pull its lower mark down to −7.4 eV, and can pull its centre too, which comes out at −2.26 eV, so neither is given as a value.", "Part of Zr 4d lies far down, among the s bands, which pull its lower mark down to −8.1 eV, and can pull its centre too, which comes out at −2.78 eV, so neither is given as a value.", "Part of Ge 4p lies far down, among the s bands, which pull its lower mark down to −5.6 eV, so that isn't given as a value.", "Within 1.5 eV of the Fermi level the density of states, per eV and atom and averaged over about 0.1 eV, is highest (0.92) at −1.35 eV. Within 1.5 eV of the Fermi level it is lowest (0.057) at −0.55 eV."]}, "run_times": {"this_property": ["Our DFT code, r²SCAN single point with density of states (24 atoms, 7×7×7 k-mesh, 13×13×13 k-mesh for the density of states): 7.3 min on 16 vCPUs (Intel Xeon)."]}}